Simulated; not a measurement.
{"formula": "Hf3PN6", "space_group": "Cmc2_1", "property": "relaxed structure and formation energy", "method": {"name": "r²SCAN", "program": "dft", "known_error": "On compounds other than oxides and halides in our tests, it missed measured formation enthalpies by 0.06 eV per atom and volumes by 1.6% on average. Its competing phases and elements may have used any of our builds. Put on one zero, their energies agreed within 0.13 meV per atom in nine of ten, but about one magnetic run in fifty ended in another state."}, "notes": ["A learned potential took the relaxation's first steps, and DFT finished it. No distortion of lower symmetry was looked for, except any that an order of spins or orbitals brings, so the crystal may be unstable against one.", "The values with spin–orbit coupling rest on a further run, with no atom moved. All the others leave it out.", "The hull is built from a list of measured and predicted phases of these elements, in the same method. Most of those were relaxed by a learned potential and then loosely by DFT, which in a few left the potential's cell as it was.", "In our tests the cohesive energies of 22 transition metals missed by 0.4 eV per atom on average, and a compound carries its elements' errors in proportion.", "The states at the Fermi level are averaged over about 0.1 eV.", "A label such as Hf1 counts that element's sites, in the structure's order.", "The formation energy is relative to hcp Hf, black P (measured enthalpies usually start from red P or else from white P, which lies higher) and N₂ molecules.", "Our list of phases has no other structure of this formula, so none was compared."], "values": {"formation_energy_eV_per_atom": -1.417, "energy_above_hull_meV_per_atom": 74, "cohesive_energy_eV_per_atom": 6.54, "band_gap_eV": 0.0, "states_at_fermi_level_per_eV_per_atom": 0.09, "unenhanced_sommerfeld_coefficient_mJ_per_K2_per_mol_of_atoms": 0.2, "density_g_per_cm3": 9.55, "volume_Å3_per_atom": 11.31, "magnetic_order": "none", "formation_energy_with_spin_orbit_eV_per_atom": -1.414, "band_gap_with_spin_orbit_eV": 0.0, "states_at_fermi_level_with_spin_orbit_per_eV_per_atom": 0.09, "dimensions_of_bonding": 3, "is_polar": true, "nearest_neighbours_Å": {"P–N": 1.62, "Hf–N": 2.11}, "neighbours": {"Hf1 and Hf2": "7 N at 2.11 to 2.51 Å", "P": "4 N (1 at 1.62, 2 at 1.64 and 1 at 1.66 Å)", "N1 and N3": "1 P at 1.62 to 1.64 Å and 3 Hf at 2.20 to 2.34 Å", "N2": "1 P at 1.66 Å and 4 Hf (2 at 2.35 and 2 at 2.51 Å)", "N4": "4 Hf at 2.11 to 2.21 Å"}, "shortest_distances_of_other_pairs_Å": {"Hf–Hf": 3.22}, "lowest_mixture_of_other_formulas": [{"formula": "HfPN3", "space_group": "C2/c", "share_of_atoms": 0.5, "formation_energy_eV_per_atom": -1.233, "structure_is_by_analogy": true}, {"formula": "Hf3N4", "space_group": "Pnma", "share_of_atoms": 0.467, "formation_energy_eV_per_atom": -1.873, "structure_is_from": "the Materials Project"}, {"formula": "N2", "space_group": "Pa-3", "share_of_atoms": 0.033, "formation_energy_eV_per_atom": -0.016, "structure_is_from": "the Materials Project"}], "energy_above_that_mixture_meV_per_atom": 74}, "structure": {"cell": {"a": 8.611, "b": 10.758, "c": 4.886}, "sites": [["Hf", "4a", 0, 0.1068, 0], ["Hf", "8b", 0.187, 0.392, 0.0475], ["P", "4a", 0, 0.3035, 0.5927], ["N", "4a", 0, 0.2891, 0.2629], ["N", "4a", 0, 0.4467, 0.7186], ["N", "8b", 0.1514, 0.2392, 0.7415], ["N", "8b", 0.1604, 0.0121, 0.2845]], "relaxed_in": "r²SCAN", "before_relaxation": {"source": "a calculated one from the Alexandria database", "space_group": "Cmc2_1", "cell": {"a": 8.551, "b": 10.709, "c": 4.99}, "sites": [["Hf", "4a", 0, 0.1033, 0], ["Hf", "8b", 0.1883, 0.3948, 0.0459], ["P", "4a", 0, 0.3037, 0.588], ["N", "4a", 0, 0.2887, 0.2614], ["N", "4a", 0, 0.449, 0.7114], ["N", "8b", 0.1525, 0.2394, 0.7374], ["N", "8b", 0.1602, 0.0131, 0.2802]]}}, "notes_on_the_results": {"notes": ["Through its 7 N, Hf1 shares edges with 8 Hf and 1 P, and corners with 2 Hf and 1 P. Through its 7 N, Hf2 shares a face with 1 Hf, edges with 5 Hf and 1 P, and corners with 5 Hf and 3 P. Through its 4 N, P shares edges with 3 Hf, and corners with 7 Hf.", "The relaxed crystal is itself among the listed phases, one from Alexandria.", "Weak moments appear on a coarse mesh of k-points, but not on the finest.", "Its electrons could fill whole bands, but these overlap the next by at least 1.17 eV."]}, "run_times": {"relaxation_and_ground_state": ["The learned potential PET-MAD, first guess at the structure, which DFT may not use (20 atoms): 16 s on 4 vCPUs (AMD EPYC).", "r²SCAN single point, 2 runs (20 atoms): 33 s (48 k-points, spin-polarised) and 44 s (144 k-points, light settings) on 4 vCPUs (AMD EPYC).", "r²SCAN single point, 5 runs (20 atoms, spin-polarised): from 19 s (144 k-points, light settings) to 55 s (360 k-points) on 16 vCPUs (AMD EPYC), summing to 2.8 min.", "r²SCAN relaxation, 2 runs (20 atoms): 44 s (360 k-points, 5 steps) and 2.1 min (192 k-points, spin-polarised, 9 steps) on 16 vCPUs (AMD EPYC).", "r²SCAN single point with band energies (20 atoms, 200 k-points, bands at 180 k-points): 32 s on 16 vCPUs (AMD EPYC).", "r²SCAN single point with density of states (20 atoms, 90 k-points, 720-point k-mesh for the density of states): 23 s on 16 vCPUs (AMD EPYC).", "r²SCAN+SOC single point with density of states (20 atoms, 90 k-points, 720-point k-mesh for the density of states): 87 s on 16 vCPUs (AMD EPYC).", "Together these used 2.2 vCPU-hours."]}}